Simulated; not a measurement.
{"formula": "Cs2ThBr8", "space_group": "C2/m", "property": "orbital make-up of the electronic states", "method": {"name": "r²SCAN+rVV10, with Löwdin's projections of the states", "program": "our DFT code", "known_error": "In our tests on 61 crystals, our DFT code and VASP agreed within 0.05 eV on a centre and 1 point on a share nine times in ten, but another choice of orbitals often changes a share by 10 to 60% of itself, and typically moves a centre by 0.1 eV, or by 0.3 for an early metal's d and 0.7 for a metal's p."}, "notes": ["Our DFT code projects the states on free atoms' orbitals, made orthogonal by Löwdin's method, and our own script averages over energy, so counts and shares are approximate.", "A shell's centre is the mean energy of the middle 80% of its filled states, over all its element's atoms, and its marks are the means around their 10% and 90% points. Its count includes its share of the bonds, so a formally empty shell has one too.", "Energies are from the valence-band top, and states are counted down to −12 eV, or −17 for Cs 5p, Th 6d and Br 4p. A shell may have gaps between its marks, so its centre is a mean and needn't be a level. Weight in a distant band can pull a mark far out, and the centre too.", "The shares of the highest filled and the lowest empty state are means over any states that are degenerate with them. Those within 0.3 eV can differ, since a flatter band nearby can outweigh that state.", "In reality the 5f states of Th are much changed by spin–orbit coupling and by correlation, which are left out, so their figures are only a rough guide.", "The rest of the states lies in shells that aren't named, such as most elements' outer s, or in no orbital, as between the atoms. Most metals' empty p shells aren't projected on, so their neighbours' counts and shares take in part of that weight.", "The empty d shell of Cs isn't projected on, so the other atoms' shares take in part of that weight.", "The d shell of Th is wide enough to take in part of the neighbours' states, so its weight in the filled states can be too high.", "The f shell of Th is empty in the free atom, so its count is mixed in from other states, and its weight in the filled states depends much on the projection.", "These states are calculated without spin–orbit coupling, which would split Br 4p, Cs 5p, Th 5f and Th 6d.", "The remaining notes are on the crystal's structure and ground state.", "The gap of a halide in r²SCAN+rVV10 is typically 25 to 35% too narrow, by our tests."], "values": {"filled_shells": {"Cs 5p": {"electrons_per_atom": 6.0, "centre_eV": -7.03, "lower_mark_eV": -7.2, "upper_mark_eV": -6.9}, "Th 6d": {"electrons_per_atom": 2.1, "centre_eV": null, "lower_mark_eV": null, "upper_mark_eV": -1.6}, "Th 5f": {"electrons_per_atom": 0.6, "centre_eV": -1.07, "lower_mark_eV": -1.4, "upper_mark_eV": -0.7}, "Br 4p": {"electrons_per_atom": 5.3, "centre_eV": -1.48, "lower_mark_eV": -3.0, "upper_mark_eV": -0.6}}, "shares_within_0.3_eV_of_the_valence_band_top_percent": {"Br 4p": 98, "the rest": 1}, "shares_within_0.3_eV_of_the_conduction_band_bottom_percent": {"Br 4p": 90, "Th 6d": 3, "Th 5f": 2, "the rest": 6}, "shares_of_the_highest_filled_state_percent": {"Br 4p": 99}, "shares_of_the_lowest_empty_state_percent": {"Br 4p": 89, "Th 6d": 5, "the rest": 6}}, "structure": {"cell": {"a": 11.629, "b": 11.001, "c": 8.742, "beta": 120.1}, "sites": [["Cs", "4i", 0.2149, 0, 0.614], ["Th", "2a", 0, 0, 0], ["Br", "4i", 0.279, 0, 0.2548], ["Br", "4i", 0.4348, 0, 0.0715], ["Br", "8j", 0.0285, 0.1748, 0.7815]], "relaxed_in": "r²SCAN+rVV10", "starting_structure": "a calculated one from the Alexandria database"}, "ground_state": {"method": "r²SCAN+rVV10", "program": "our DFT code", "energy_above_hull_meV_per_atom": 89, "magnetic_order": "none"}, "notes_on_the_results": {"notes": ["Part of Th 6d lies far down, among the s bands, which pull its lower mark down to −13.6 eV, and can pull its centre too, which comes out at −3.37 eV, so neither is given as a value.", "The highest energy at which Cs 5p holds most of the states is −6.87 eV, and the next band begins 2.20 eV above that."]}, "run_times": {"this_property": ["Our DFT code, r²SCAN+rVV10 single point with density of states (11 atoms, 4×4×4 k-mesh, 8×8×8 k-mesh for the density of states): 77 s on 16 vCPUs (Intel Xeon)."]}}